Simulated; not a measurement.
{"formula": "Pd8AgTe2", "space_group": "Cm", "property": "plasma frequency and Fermi velocity", "method": {"name": "r²SCAN", "program": "The DFT code and BoltzTraP2 26.3.1", "known_error": "In our tests on 28 metals, its plasma frequencies missed the measured ones by 13% in the median and were mostly too high, most of all in the magnets Fe and FeSn, at 1.7 and 2.6 times the measured."}, "notes": ["BoltzTraP2 interpolated the bands from 844 irreducible k-points. The sums over the Fermi surface are at 300 K, without spin–orbit coupling. The plasma frequency is Drude's, unscreened. All electrons are taken to have one mean free path λ, which isn't calculated. Correlations that make electrons heavier are left out."], "values": {"plasma_frequency_eV": 3.56, "rms_fermi_velocity_1e5_m_per_s": 4.01, "resistivity_times_mean_free_path_1e-16_ohm_m2": 16.3, "lowest_plasma_frequency_eV": 2.65, "highest_plasma_frequency_eV": 4.27, "resistivity_times_mean_free_path_along_best_axis_1e-16_ohm_m2": 11.8, "resistivity_times_mean_free_path_along_worst_axis_1e-16_ohm_m2": 28.2}, "structure": {"cell": {"a": 7.408, "b": 13.129, "c": 4.694, "beta": 124.89}, "sites": [["Pd", "2a", 0, 0, 0], ["Pd", "2a", 0.2479, 0, 0.7435], ["Pd", "4b", 0.0932, 0.3744, 0.9742], ["Pd", "4b", 0.2931, 0.1691, 0.1683], ["Pd", "4b", 0.3114, 0.3046, 0.6789], ["Ag", "2a", 0.5652, 0, 0.4604], ["Te", "4b", 0.0223, 0.1571, 0.383]], "relaxed_in": "r²SCAN", "starting_structure": "a calculated one from the Alexandria database"}, "ground_state": {"method": "r²SCAN", "program": "dft", "energy_above_hull_meV_per_atom": 40, "magnetic_order": "none"}, "notes_on_the_results": {"notes": ["The plasma frequency is 4.27 eV at 16° from c, 3.58 at 16° from the normal to the bc plane and 2.65 along b, with a root mean square of 3.56. On their own k-mesh, these sums have 0.51 states per eV and atom at the Fermi level.", "The resistivity times λ is 11.8 × 10⁻¹⁶ Ω m² at 11° from the normal to the ab plane, 15.8 at 11° from a and 28.2 along b, with a harmonic mean of 16.3.", "The remaining notes are on the crystal's structure and ground state.", "Another structure of this formula, one from Alexandria in space group C2/m, lies 26 meV per atom below the crystal."]}, "run_times": {"this_property": ["r²SCAN single point with band energies, 5 runs (11 atoms, 240 k-points): from 17 s (bands at 124 k-points) to 74 s (bands at 844 k-points) on 16 vCPUs (Intel Xeon), summing to 3.8 min.", "BoltzTraP2, band interpolation and Boltzmann transport, 3 runs (11 atoms, 6 bands): from 3 s (318 irreducible k-points) to 6 s (124 irreducible k-points) on 4 vCPUs (Intel Xeon), summing to 13 s.", "Together these used 62 vCPU-minutes."]}}